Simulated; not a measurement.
{"formula": "Na2NpS3", "space_group": "C2/m", "property": "magnetic ordering temperature, exchange couplings and magnons", "method": {"name": "r²SCAN linear response, with a classical Monte Carlo", "program": "The DFT code and UppASD 6.0.2", "known_error": "Our tests had too few crystals with such spins to give its error."}, "notes": ["These values belong to the calculated collinear order, which may well not be the real one, and another order would have others.", "The spins are turned slightly, with all the electrons free to relax, and the energy is mapped on E = −Σ J e·e over pairs of unit vectors, so a positive J favours parallel spins.", "The response is on a k-mesh of 45 points, with 252 empty bands and a smearing of 0.05 eV.", "The Curie–Weiss temperature is much rougher than an ordering temperature, and can have the wrong sign where couplings compete.", "With the same couplings, quantum spins S would have mean-field and Curie–Weiss temperatures (S + 1)/S times as large as these classical ones.", "The remaining notes are on the crystal's structure and ground state.", "A partly filled 5f shell has several states in r²SCAN, and a calculation can end in one that is up to 0.1 eV per atom above the lowest, with another gap and another ranking of the magnetic orders.", "The ground state's moments on neptunium are the spins alone, without the orbital moments that spin–orbit coupling brings. The real moments on neptunium, and their order, may be quite different, or they may vanish.", "r²SCAN puts the filled 5f levels of neptunium too high and the empty ones too low, so the real gap may be much wider than r²SCAN's.", "With spin–orbit coupling a gap in r²SCAN is usually too narrow, so it needn't be nearer the real one than the gap without.", "r²SCAN can choose the wrong magnetic order, or give one to a crystal that really has none."], "caution": "Some of these results are doubtful; see the notes after them.", "values": {"neel_temperature_K": null}, "structure": {"cell": {"a": 6.984, "b": 12.092, "c": 6.975, "beta": 109.63}, "sites": [["Na", "2a", 0, 0, 0], ["Na", "2d", 0, 0.5, 0.5], ["Na", "4g", 0, 0.3402, 0], ["Np", "4h", 0, 0.1673, 0.5], ["S", "4i", 0.2218, 0, 0.7306], ["S", "8j", 0.2448, 0.1781, 0.2711]], "relaxed_in": "r²SCAN", "starting_structure": "a calculated one from the Alexandria database"}, "ground_state": {"method": "r²SCAN", "program": "dft", "energy_above_hull_meV_per_atom": 0, "magnetic_order": "antiferromagnetic"}, "notes_on_the_results": {"notes": ["Because of the f moments of Np, none of the figures below is given as a value.", "In this calculation it is an insulator. Its spins are Np 2.99 μB, with what they induce around them. Spin–orbit coupling is left out, and the functional describes the f moments of Np badly, so what follows may be far from the truth.", "The chief couplings in meV, each with the first atom's number of such neighbours and how their spins lie: Np–Np +4.68 (2 at 4.02 Å, parallel), +4.47 (1 at 4.05 Å, opposed), +0.22 (6 at 6.98 Å, 67% opposed), +0.03 (4 at 6.98 Å, opposed).", "All of one atom's couplings add up to: Np +4.37 meV. In such a sum each counts as positive where it favours this order. The model fades them out between 7 and 14 Å, and each sum is of the faded ones, though the chief couplings are given whole. In the model, parallel spins lie 5.5 meV per spin below this order, with the structure held.", "Cooled in UppASD, the model ends in another collinear order, 5.5 meV per spin below this order. That gain is 71.5% of the cooled state's energy. In that state the Np–Np pairs at 4.05 Å that are opposed in this order have a mean cosine of +1.00, and the Np–Np pairs at 6.98 Å that are opposed in this order have a mean cosine of +1.00.", "In a classical Monte Carlo (UppASD) the cooled state orders at 29 K, against 59 K in mean field. That state isn't the collinear order that was calculated. Couplings from small turns may not hold so far from the calculated order, so they suggest only that turning some spins would lower it. In one direction its order has next to no stiffness, since its layers or chains are hardly coupled or since couplings cancel, and a lone layer or chain of such spins never quite orders. So the Monte Carlo's figure is only an estimate: the temperature at which the order spreads across the finite sample that was simulated, or across one of its layers. Whether and where the real crystal orders would depend on its anisotropy and on quantum fluctuations, which are left out. The Curie–Weiss temperature is +59 K for these classical spins.", "In our tests this response put near neighbours' couplings up to about 4 meV too far in favour of the order that it started from. With couplings as weak as these, that can decide whether the order is stable, and raise its temperature and its magnons' energies and speeds."]}, "run_times": {"this_property": ["r²SCAN single point (24 atoms, 30 k-points, spin-polarised, light settings): 61 s on 16 vCPUs (Intel Xeon).", "r²SCAN single point with exchange couplings (24 atoms, 45 k-points, spin-polarised): 9.9 min on 16 vCPUs (Intel Xeon).", "UppASD, classical Heisenberg Monte Carlo temperature scan with the model's ground state (4 spins and 172 couplings per cell, supercells of some thousands of spins): 74 s on 16 vCPUs (AMD EPYC).", "Together these used 3.2 vCPU-hours."]}}